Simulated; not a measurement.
{"material": "amorphous In₅₁Sn₂₉Zn₁₂Ge₈ oxide", "nominal_atomic_percent": {"Ge": 3.05, "In": 19.43, "O": 61.9, "Sn": 11.05, "Zn": 4.57}, "how_its_cells_were_made": "The learned potential PET-MAD-S 1.6 cooled 6 melts of about 100 atoms (starting temperature 3300 to 4000 K) at 73 to 88 K/ps, with its pressure corrected to DFT's, to 45% of their starting temperature, and then to 300 K in a few ps. VASP, in r²SCAN+rVV10 without spin, then relaxed each glass's atoms and volume at 0 K. Springs kept the hot anions from pairing. So fast a quench leaves more disorder than a real glass has, and the composition may really crystallise or unmix.", "cell": "Number 1 of 6. One cell's values scatter about the glass's.", "atoms_in_the_cell": {"Ge": 3, "In": 20, "O": 63, "Sn": 11, "Zn": 5}, "structure": {"method": "A learned potential's quench, last relaxed in r²SCAN+rVV10 by our DFT code.", "cubic_cell_side_angstrom": 10.904, "positions_angstrom": {"Ge": [[6.47, 0.41, 3.17], [0.12, 5.54, 2.08], [2.79, 7.35, 1.75]], "In": [[2.3, 4.81, 4.19], [0.63, 9.79, 7.68], [4.13, 9.49, 3.45], [0.66, 6.36, 7.28], [7.21, 3.38, 0.99], [4.23, 4.17, 0.4], [8.4, 6.06, 8.24], [4.24, 1.07, 0.66], [1.25, 10.62, 2.59], [6.09, 3.56, 8.76], [9.84, 3.12, 3.61], [9.22, 1.03, 1.14], [8.34, 0.67, 8.32], [5.34, 1.0, 6.6], [2.05, 1.18, 5.49], [0.56, 6.65, 10.4], [9.72, 0.22, 4.75], [9.17, 8.69, 2.27], [6.56, 6.67, 10.84], [1.46, 2.6, 1.19]], "O": [[8.32, 8.06, 4.06], [10.79, 7.01, 5.43], [9.67, 2.35, 8.09], [0.14, 4.75, 0.37], [2.12, 0.56, 0.91], [6.13, 5.17, 1.33], [3.09, 2.98, 4.97], [4.45, 7.55, 2.46], [6.0, 9.91, 7.2], [4.17, 8.18, 8.32], [5.04, 8.15, 10.66], [10.61, 9.54, 3.54], [4.35, 2.76, 7.88], [0.04, 1.99, 10.69], [9.83, 10.16, 8.76], [2.92, 2.64, 10.38], [7.07, 5.65, 4.27], [1.69, 10.83, 9.05], [10.32, 4.85, 8.27], [10.58, 7.14, 1.39], [8.02, 7.97, 0.72], [9.98, 9.97, 0.52], [10.79, 1.31, 2.59], [4.5, 0.23, 9.62], [6.97, 1.97, 7.49], [9.25, 4.3, 5.68], [7.32, 10.28, 9.74], [5.35, 1.08, 4.52], [0.12, 2.16, 5.2], [3.82, 5.72, 6.53], [2.18, 7.95, 0.02], [5.01, 5.43, 9.68], [6.17, 9.72, 4.17], [5.57, 7.52, 5.76], [8.03, 4.64, 9.93], [0.62, 10.45, 5.77], [8.07, 10.81, 2.54], [2.33, 8.92, 2.39], [6.81, 4.95, 7.39], [1.98, 5.96, 8.95], [9.68, 5.31, 3.2], [1.66, 6.34, 2.86], [5.2, 10.74, 2.0], [4.41, 4.98, 3.86], [7.28, 7.67, 9.09], [2.91, 8.41, 4.85], [1.65, 2.5, 7.51], [5.84, 3.44, 5.46], [2.81, 0.28, 3.81], [3.65, 2.83, 2.02], [8.24, 7.21, 6.51], [5.64, 2.74, 10.67], [1.72, 8.12, 7.22], [8.4, 1.83, 4.48], [1.3, 4.74, 6.08], [6.33, 2.22, 2.55], [9.09, 3.13, 1.63], [8.47, 10.35, 6.24], [0.9, 3.93, 2.77], [8.29, 1.91, 10.32], [3.39, 0.4, 6.93], [3.12, 5.84, 0.72], [10.05, 7.43, 9.1]], "Sn": [[9.71, 3.39, 9.93], [5.58, 9.44, 9.15], [4.78, 2.9, 3.79], [5.71, 5.43, 5.75], [8.97, 6.29, 4.84], [2.97, 1.42, 8.69], [7.2, 8.86, 5.71], [10.8, 3.37, 6.79], [3.57, 6.91, 9.8], [8.8, 8.88, 9.97], [3.66, 7.78, 6.49]], "Zn": [[0.62, 0.0, 10.56], [7.7, 3.0, 5.86], [3.04, 3.9, 6.93], [0.92, 8.54, 4.8], [5.72, 6.21, 2.94]]}}, "density": {"method": "The volume that VASP's r²SCAN+rVV10 gave after the learned potential's quench.", "known_error": "It was 4% from the measured density (root mean square) in 45 oxide glasses and dense films.", "g_per_cm3": 6.6}, "thermal_conductivity": {"method": "Calculated by the harmonic theory of Allen and Feldman, in r²SCAN+rVV10 without spin, by our plane-wave PAW DFT code. That relaxed the cell's atoms again at its volume, to 0.003 eV/Å, and found its force constants by perturbation theory, at 500 eV and Γ. They were interpolated to 4×4×4 wavevectors, with the long-ranged forces of the Born charges. A mode's diffusivity sums its couplings to the others by the heat flux, and we gave that sum's delta function a Gaussian's standard deviation of 1 meV, which is four spacings of the lower half of the modes. The modes have Bose–Einstein statistics, and the structure is frozen at every temperature. Anharmonicity, the long free paths of sound waves, any electrons' heat and a film's interfaces are left out.", "known_error": "It usually reads low, and it failed its check on films. For about 55 bulk oxide glasses at room temperature, it gave a median 0.8 of the measured value, and 0.65 to 1.1 for eight in ten. About a quarter of those were measured as diffusivities, which we multiplied by our own heat capacities. For 19 oxide and nitride films the median was 0.8 too, but that range was 0.5 to 1.6, and it predicted the changes between one laboratory's films no better than assuming none. In–Zn and In–Ga–Zn oxides read 0.45 to 0.75, and no oxide of Hf or Zr could be checked. Other temperatures are nearly unchecked, and the cold values can be much lower still, as Si₃N₄'s was at 100 K.", "at_300_k_w_per_m_k": 0.8, "along_x_y_and_z_at_300_k_w_per_m_k": [0.839, 0.792, 0.768], "by_temperature_w_per_m_k": {"100 K": 0.445, "150 K": 0.585, "200 K": 0.684, "250 K": 0.752, "300 K": 0.8, "400 K": 0.857, "500 K": 0.888, "600 K": 0.907}}, "dielectric_response": {"method": "Perturbation theory in r²SCAN+rVV10 by our DFT code, on a shifted 2×2×2 mesh, with the ions' part from the harmonic modes at Γ. One soft mode can dominate that part in a cell.", "known_error": "These weren't themselves checked against measurements. In 356 oxide cells both constants were a median 2% above those of a method in VASP, whose static constant erred by about 25% against measured oxides. That one was 1.6 to 1.8 times too high for five of nine films with much La or Zr, and only 0.4 to 0.6 of the four highest measured constants, those of Nb₂O₅, SrTa₂O₆, LaLuO₃ and a bismuth borate.", "electronic_dielectric_constant": 4.34, "static_dielectric_constant": 16.8, "mean_born_charges_e": {"Ge": 3.78, "In": 3.29, "O": -2.11, "Sn": 4.08, "Zn": 2.21}}, "run_times": ["r²SCAN+rVV10 relaxation, perturbation theory with a field and Allen–Feldman sums in our DFT code (102 atoms): 781 s on 16 vCPUs (AMD EPYC)."]}